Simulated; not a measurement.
{"formula": "CaPaUS6", "space_group": "P-31c", "property": "effective masses", "method": {"name": "r²SCAN+rVV10 without spin–orbit coupling or phonons, as the bare bands' conductivity masses, averaged over each edge's carriers at 300 K", "program": "The DFT code and BoltzTraP2 26.3.1"}, "notes": ["A carrier's mass is the harmonic mean over directions.", "The distance to the next band is the least at one k-point, among the states within 0.1 eV of the edge.", "A density-of-states mass is that of one band with both spins which would hold as many carriers.", "The moments are held in their order, which a real crystal may have lost at 300 K. Another order, even of nearly the same energy, can halve or double a heavy mass.", "Values are capped at 50 mₑ. A heavier mass is only rough, and the interpolation's noise can make it far too light.", "In reality an actinide's 5f bands are much changed by spin–orbit coupling and by correlation, which are left out, so the figures for any edge that is made of them are only a rough guide.", "Coordinates of k are in the reciprocal axes of the conventional cell.", "The remaining notes are on the crystal's structure and ground state.", "Few compounds of Pa have been made, so a missing competing phase is likelier than usual.", "A partly filled 5f shell has several states in r²SCAN, and a calculation can end in one that is up to 0.1 eV per atom above the lowest, with another gap and another ranking of the magnetic orders.", "The ground state's moments on uranium are the spins alone, without the orbital moments that spin–orbit coupling brings. The real moments on uranium, and their order, may be quite different, or they may vanish.", "r²SCAN puts the filled 5f levels of uranium too high and the empty ones too low, so the real gap may be much wider than r²SCAN's.", "With spin–orbit coupling a gap in r²SCAN+rVV10 is usually too narrow, so it needn't be nearer the real one than the gap without.", "r²SCAN+rVV10 can choose the wrong magnetic order, or give one to a crystal that really has none."], "caution": "Some of these results are doubtful; see the notes after them.", "structure": {"cell": {"a": 6.856, "c": 11.795}, "sites": [["Ca", "2b", 0, 0, 0], ["Pa", "2c", "1/3", "2/3", 0.25], ["U", "2d", "2/3", "1/3", 0.25], ["S", "12i", 0.0029, 0.3593, 0.6292]], "relaxed_in": "r²SCAN+rVV10", "starting_structure": "a calculated one from the Alexandria database"}, "values": {"electron_mass_mₑ": 12, "electron_masses_by_direction_mₑ": {"in the ab plane": 12, "along c": 12}, "electron_density_of_states_mass_mₑ": 10, "effective_density_of_conduction_states_at_300_K_per_cm3": 7.9e+20, "conduction_bottom_at": "near k = (0.11, 0.06, 0)", "distance_to_the_next_conduction_band_of_its_spin_eV": 0.0, "distance_to_the_conduction_bottom_of_the_other_spin_eV": 0.45, "hole_mass_mₑ": "over 50", "hole_masses_by_direction_mₑ": {"in the ab plane": "over 50", "along c": "over 50"}, "hole_density_of_states_mass_mₑ": 20, "effective_density_of_valence_states_at_300_K_per_cm3": 2.3e+21, "valence_top_at": "M", "distance_to_the_next_valence_band_of_its_spin_eV": 0.0, "distance_to_the_valence_top_of_the_other_spin_eV": 0.43}, "ground_state": {"method": "r²SCAN+rVV10", "program": "dft", "energy_above_hull_meV_per_atom": 78, "magnetic_order": "ferromagnetic", "kind_of_order_is_decided_in_this_method": false}, "notes_on_the_results": {"notes": ["The valence band comes within 0.02 eV of its top at a point near k = (0.11, 0.06, 0) too.", "Holes, whose edge lies at M: 140 mₑ in the ab plane and 71 along c, with a harmonic mean of 110. Their band comes within 0.02 eV of that edge at a point near k = (0.11, 0.06, 0), where the gap counts as direct. Their density-of-states mass, that of one band with both spins which would hold as many carriers as all their valleys do, is 20.5 mₑ. At the edge's own wavevector, the next band of its spin lies 0.02 eV lower. Among the states within 0.1 eV of the edge, that vertical distance falls to zero. The other spin's edge lies about 0.43 eV lower.", "HSE06 puts the conduction bottom at Γ, so the electrons' masses may differ from these.", "HSE06 puts the valence top at Γ, so the holes' masses may differ from these.", "The gap of these bands, 1.14 eV, is well under HSE06's, 2.32, so their edges may be other states than the real ones, or have other shapes.", "The remaining notes are on the crystal's structure and ground state.", "The magnetic order is undecided, since the lowest states are too close to rank with confidence."], "on_the_method": {"known_error": "We have no test on magnets or on bands as narrow as its electrons' and holes', whose masses depend strongly on the functional, and whose real carriers often hop as small polarons."}}, "run_times": {"this_property": ["r²SCAN+rVV10 single point with band energies, 5 runs (18 atoms, 96 k-points, spin-polarised): from 25 s (bands at 24 k-points) to 2.1 min (bands at 320 k-points) on 16 vCPUs (Intel Xeon), summing to 6.1 min.", "BoltzTraP2, band interpolation and Boltzmann transport (18 atoms, 18 bands, 76 irreducible k-points): 5 s on 4 vCPUs (AMD EPYC).", "Together these used 98 vCPU-minutes."]}}